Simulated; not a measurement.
{"fragment": "Rh(acac)2", "formula": "RhC10H14O4", "covered_by": "Si*, 25 in the cell, or 15.9 a nm²", "abbreviations": {"acac": "acetylacetonate, C5H7O2"}, "face": "Rh(111)", "about": "Part of a network of reactions for the thermal atomic layer deposition of Rh on itself. The slab was cut from the crystal at rev-vdW-DF2's lattice (a = 3.811 Å), and is 6.6 Å thick, with its lowest 50% of atoms held. In rev-vdW-DF2's tests of this slab with Cl, CO and an adatom, a finer k-mesh than the energies' moved an energy of adsorption by up to 0.01 eV (0.6%), a wider cell (where the site was the same) by 0.04 eV (2.1%), and more held layers by 0.06 eV (3.0%), where the percentages are of those energies' mean size. The clean slab has no moment in rev-vdW-DF2, but r²SCAN+rVV10 has a magnetic state that is 3 meV an atom lower, which isn't used.", "method": "Plane-wave PAW DFT in our DFT code. rev-vdW-DF2 made the structures and vibrations, from starts that learned potentials proposed, and r²SCAN+rVV10, optB88-vdW and RPBE are single points on those structures. optB88-vdW is close kin to rev-vdW-DF2, so their agreement shows little. RPBE has no dispersion, so it binds large fragments too weakly, to the slab and to each other. A star marks what is adsorbed. Energies are electronic, with no zero-point energy unless they say so. PET-MAD ran with D3 dispersion. The slab is Rh100, with its lowest 50 atoms held, in a cell of 1.57 nm² by 27.5 Å, with a dipole correction. Its k-mesh is 2×2 shifted for structures and 3×3 for energies, which are extrapolated from a Gaussian smearing of 0.2 eV. Each energy had a search for lower electronic states. rev-vdW-DF2's also tested for a magnet, and the other methods have spin only where it found one. In a bond or a structure the slab's atoms are marked (s) and the layer's (l), and z is from the slab's highest atom under the layer alone. Atoms count as bonded within 1.22 times the sum of their covalent radii plus 0.1 Å, and hollows of different stacking aren't told apart. Wavenumbers are with the slab held still, so by the reduced mass the stretch of a bond to one of its atoms is too low, by up to about half where that atom is much the lighter. The layer is held still too, so the stretch of a heavy atom's bond to one of its light atoms can be several times too low. The layer serves as the surface. Its atoms stay near their places in the lowest arrangement found in which all touch the slab, and none of the slab's moves by over about 1.8 Å. Each energy is taken against that layer alone. Whatever the equation names is added to the whole layer. Whether such a layer would form, or last at a process's temperature, isn't tested here.", "the_layer_alone_in_rev-vdW-DF2": {"copies_by_their_bonds": {"Si to 3 Rh": 25}, "contacts_of_bonding_length_between_copies": {"Si–Si": 75}}, "known_errors": ["Against 9 binding energies of H, O and small molecules on Ru, Rh and Ir, derived from measurements, the mean absolute error was 0.33 eV (29% of the mean size) in rev-vdW-DF2, 0.49 (43%) in r²SCAN+rVV10, 0.33 (29%) in optB88-vdW and 0.29 (25%) in RPBE. In rev-vdW-DF2, all of them were too strong. RPBE's error is mostly that of NH₃ and two alkanes, which it binds too weakly or not at all. In rev-vdW-DF2, 7 differences between them of over 0.2 eV (0.61 on average) were 25% off, and 100% had the right sign. So rev-vdW-DF2 missed our pass mark (0.2 eV and 25%, with differences under 50% off and 85% right in sign). Trends between faces are barely tested. No measured case had a halogen, a precursor or a large ligand, or was on Mo or a compound.", "In all 26 whole reactions that were checked against tabulated enthalpies (of metal halides, carbonyls and RuO₄), all four methods put the way from the gaseous precursor to the film too far uphill, by a mean 1.6 to 1.9 eV a molecule (47% to 57% of the mean size). Their spread doesn't show this error, and how it's shared among the steps is unknown.", "That check is of clean faces. Among spectators only two values were checked, water's binding among O on Ru and CO's barrier to burning among O on Rh (with 0.44 of a layer, against the measured 0.5), and the mean absolute error was 0.18 eV (20% of the mean size) in rev-vdW-DF2, 0.33 (37%) in r²SCAN+rVV10, 0.18 (21%) in optB88-vdW and 0.27 (30%) in RPBE. These are too few for a pass.", "A lower arrangement may exist. A fragment that is no step's reactant has seldom had such a start.", "Of 161 random states and tops on covered faces, a search twice as long from another seed found one lower by over 0.1 eV for 29 (18%), by 1.12 eV at most, and only a higher one for 25. It found one for 1 of the 2 that had none.", "In 14 random cases with no spin in the narrower cells, VASP's r²SCAN+rVV10 gave the saddles' heights over their two ends within 0.008 eV of this program's on average (1.0% of their mean size), and 0.04 eV at worst."], "search": "The learned potential PET-MAD relaxed 112 starts, and then 96 changes to the lowest. Another learned potential relaxed the lowest again, with more starts. DFT relaxed 4 of the proposed structures.", "reaction": "Rh(solid) + 10 CH4(g) + 4 H2O(g) → Rh(acac)2* + 17 H2(g)", "its_energy_eV": {"covered": {"rev-vdW-DF2": 8.2, "r²SCAN+rVV10": 8.43, "optB88-vdW": 7.83, "RPBE": 12.58, "range": "4.75 eV, 51% of their mean size (0.60 eV without RPBE)", "signs": "agree"}, "clean": {"rev-vdW-DF2": 8.85, "r²SCAN+rVV10": 9.4, "optB88-vdW": 8.48, "RPBE": 14.12}}, "rise_from_the_clean_face_eV": {"rev-vdW-DF2": -0.66, "r²SCAN+rVV10": -0.98, "optB88-vdW": -0.65, "RPBE": -1.54, "range": "0.89 eV, 93% of their mean size (0.33 eV without RPBE)", "signs": "agree"}, "in_rev-vdW-DF2": {"bonded": "Rh to 3 Si; C to 1 Si (×4); O to 1 Si (×2)", "bonded_on_the_clean_face": "Rh to 2 Rh; C to 1 Rh (×5); O to 1 Rh (×3)", "bonds_to_the_slab_Å": {"Rh1–Si(l)": [2.23, 2.27, 2.31], "C8–Si(l)": [2.0], "C10–Si(l)": [1.98], "O15–Si(l)": [1.75], "C20–Si(l)": [2.04], "O21–Si(l)": [1.69], "C22–Si(l)": [1.96]}, "own_bonds_Å": {"C2–C6": 1.5, "Rh1–O7": 2.19, "C6–O7": 1.25, "C6–C8": 1.49, "C8–C10": 1.55, "C10–C11": 1.52, "C10–O15": 1.43, "C16–C20": 1.52, "C20–O21": 1.42, "C20–C22": 1.55, "C22–C24": 1.5, "C24–C25": 1.5, "Rh1–O29": 2.22, "C24–O29": 1.24}, "bader_charge_e": -4.5, "bader_charges_e": {"Rh1": -0.68, "C2": -0.0, "C6": 0.89, "O7": -1.11, "C8": -0.56, "C10": -0.05, "C11": 0.03, "O15": -1.28, "C16": 0.03, "C20": 0.01, "O21": -1.32, "C22": -0.6, "C24": 0.92, "C25": -0.0, "O29": -1.11}, "work_function_eV": {"the_layer_alone": 5.15, "with_it": 3.95}, "structure_Å": "Rh1 0.00 0.00 3.44; C2 -3.66 -1.21 5.68; H3 -3.80 -2.12 6.29; H4 -4.56 -1.10 5.06; H5 -3.54 -0.34 6.33; C6 -2.47 -1.38 4.78; O7 -1.49 -0.61 4.93; C8 -2.57 -2.44 3.74; H9 -3.49 -3.01 3.96; C10 -1.42 -3.47 3.61; C11 -1.31 -4.36 4.84; H12 -0.50 -5.09 4.71; H13 -1.09 -3.74 5.73; H14 -2.24 -4.91 5.01; O15 -0.17 -2.83 3.38; C16 5.41 -1.31 4.86; H17 5.66 -2.36 5.06; H18 6.34 -0.75 4.69; H19 4.91 -0.87 5.74; C20 4.51 -1.18 3.63; O21 4.20 0.19 3.44; C22 3.18 -1.97 3.73; H23 3.47 -3.02 3.89; C24 2.31 -1.59 4.89; C25 2.37 -2.51 6.08; H26 3.40 -2.77 6.35; H27 1.84 -2.06 6.94; H28 1.86 -3.45 5.79; O29 1.53 -0.62 4.92; Si(l) -1.47 0.64 1.84; Si(l) 1.34 0.67 1.79; Si(l) -0.06 -1.79 1.98; Si(l) -2.97 -1.73 1.92; Si(l) -1.64 -4.45 1.90; Si(l) 5.43 -1.87 1.94; Si(l) 4.00 0.80 1.88; Si(l) 2.52 -1.94 1.89"}, "notes": ["Rh(acac)2* is bound differently on the clean face (Rh to 2 Rh; C to 1 Rh (×5); O to 1 Rh (×3)), so the two faces' values are of unlike states."], "run_times": ["a search for a fragment's layers with the learned potential PET-MAD (133 atoms): 6,800 s on 16 vCPUs (Intel Xeon).", "anneals by molecular dynamics, and relaxations with a learned potential, and not DFT (125 atoms): 88 s on one shared H100.", "relaxations with a learned potential, and not DFT, 2 runs (125 to 154 atoms): 2 to 48 s each on one shared H100.", "rev-vdW-DF2 relaxation of a slab in our DFT code, 8 runs (125 to 154 atoms): 75 to 1,872 s each on 16 vCPUs (AMD EPYC, Intel Xeon).", "rev-vdW-DF2 single point on a slab in our DFT code, with a search for lower electronic states, 3 runs (125 atoms): 78 to 1,546 s each on 16 vCPUs (AMD EPYC, Intel Xeon).", "a search for a fragment's poses with the learned potential PET-MAD (154 atoms): 2,469 s on 16 vCPUs (AMD EPYC).", "r²SCAN+rVV10 single point on a slab in our DFT code, with a search for lower electronic states, 2 runs (125 to 154 atoms): 351 to 1,376 s each on 16 vCPUs (AMD EPYC, Intel Xeon).", "optB88-vdW single point on a slab in our DFT code, with a search for lower electronic states, 2 runs (125 to 154 atoms): 103 to 216 s each on 16 vCPUs (AMD EPYC, Intel Xeon).", "RPBE single point on a slab in our DFT code, with a search for lower electronic states, 2 runs (125 to 154 atoms): 118 to 135 s each on 16 vCPUs (AMD EPYC, Intel Xeon).", "a run of our DFT code that needed more memory (154 atoms): 425 s on 16 vCPUs (AMD EPYC).", "rev-vdW-DF2 single point on a slab in our DFT code, with a search for lower electronic states (154 atoms): 743 s on 32 vCPUs (Intel Xeon).", "rev-vdW-DF2 force constants of an adsorbate by finite differences in our DFT code, 5 runs (154 atoms): 1,611 to 5,609 s each on 16 vCPUs (AMD EPYC, Intel Xeon)."]}